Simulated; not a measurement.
{"formula": "Sr2ZnHfS5", "space_group": "Cmc2_1", "property": "surface energy and band edges", "of": {"face": "(0 1 0)", "termination": "S, with Hf at 0.08 Å beneath it as cut"}, "method": {"name": "r²SCAN on a slab", "program": "dft"}, "notes": ["The cut breaks 8.4 Sr–S (3.06 to 3.18 Å) and 4.2 Hf–S (2.47 Å) bonds per nm², for the two new faces together.", "The slab is bare and stoichiometric. A learned potential (PET-OMat) chose its cut and starting positions, from which r²SCAN relaxed it, with its middle held.", "The values leave out spin–orbit coupling.", "The remaining notes are on the crystal's structure and ground state.", "The gap in r²SCAN is typically 20 to 30% too narrow, by our tests."], "caution": "Some of these results are doubtful; see the notes after them.", "structure": {"cell": {"a": 3.875, "b": 17.241, "c": 12.283}, "sites": [["Sr", "4a", 0, 0.1078, 0], ["Sr", "4a", 0, 0.1255, 0.3705], ["Zn", "4a", 0, 0.4447, 0.237], ["Hf", "4a", 0, 0.2109, 0.6643], ["S", "4a", 0, 0.0612, 0.6338], ["S", "4a", 0, 0.2845, 0.0247], ["S", "4a", 0, 0.3037, 0.3048], ["S", "4a", 0, 0.3539, 0.6794], ["S", "4a", 0, 0.4999, 0.4023]], "relaxed_in": "r²SCAN", "starting_structure": "a calculated one from the Alexandria database", "slab": {"atoms": 54, "thickness_A": 25.9, "surface_cell": {"a": 3.88, "b": 12.28, "gamma": 90.0}}}, "values": {"surface_energy_J_per_m2": null, "ionisation_energy_eV": null, "electron_affinity_eV": null}, "ground_state": {"method": "r²SCAN", "program": "dft", "energy_above_hull_meV_per_atom": 24, "magnetic_order": "none"}, "notes_on_the_results": {"notes": ["More than 3.5 Å below the face, neighbouring atoms move 0.8 Å against each other as the slab relaxes, so it may no longer be a piece of this crystal. So its figures are unreliable, and none is given as a value."], "on_the_method": {"known_error": "None applies, since it gives no value."}}, "run_times": {"this_property": ["The learned potential PET-OMat, first guess at the structure, which DFT may not use (18 atoms): 10 s on 4 vCPUs (AMD EPYC).", "The learned potential PET-OMat, screening and relaxations of candidate slabs, 4 runs (at most 128 atoms): from 66 s (1 face) to 6.3 min (14 faces) on 16 vCPUs, summing to 9.7 min.", "r²SCAN relaxation in a fixed cell, 11 runs (cell with vacuum): from 37 s (36 atoms, 10 k-points, 6 steps) to 2.7 min (162 atoms, 2 k-points, 7 steps) on 16 vCPUs, summing to 16 min.", "r²SCAN single point, 14 runs: from 11 s (18 atoms, 52 k-points) to 2.2 min (108 atoms, 4 k-points, cell with vacuum) on 16 vCPUs, summing to 15 min.", "r²SCAN single point, 5 runs: from 25 s (18 atoms, 32 k-points) to 76 s (36 atoms, 12 k-points, cell with vacuum) on 4 vCPUs (AMD EPYC), summing to 4.1 min.", "r²SCAN single point with band energies, 5 runs (cell with vacuum): from 61 s (54 atoms, 12 k-points, bands at 21 k-points) to 11 min (162 atoms, 4 k-points, bands at 12 k-points) on 16 vCPUs, summing to 28 min.", "r²SCAN single point with band energies, 2 runs (18 atoms, bands at 1 k-point): 18 s (20 k-points) and 32 s (81 k-points) on 4 vCPUs (AMD EPYC).", "HSE06 single point with band energies (18 atoms, 81 k-points, bands at 1 k-point): 38 s on 32 vCPUs (AMD EPYC).", "HSE06 single point, 4 runs (cell with vacuum): from 2.2 min (36 atoms, 10 k-points) to 2.4 min (108 atoms, 1 k-point) on 16 vCPUs (AMD EPYC), summing to 9.4 min.", "Together these used 22 vCPU-hours.", "These runs were for 6 cuts of its faces together."]}}